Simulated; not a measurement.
{"formula": "Cs2Au2Se3", "space_group": "C2/c", "property": "band gap", "method": {"name": "HSE06, without phonons or spin–orbit coupling, but for the values that name the coupling", "program": "dft", "known_error": "In our tests on 150 semiconductors to which it gave 1 to 4 eV, HSE06 missed the measured gap by 0.3 eV on average, and was up to about 1 eV too narrow in ionic ones."}, "notes": ["HSE06's band edges were sought on its k-mesh, at points where the ground state's bands lie at or near their edges, and where its own levels pointed to a narrower gap. So a place that symmetry doesn't fix is usually taken from those bands, and is only rough.", "The change that spin–orbit coupling makes to the gap is from HSE06 made self-consistent with it.", "Coordinates of k are in the reciprocal axes of the conventional cell."], "values": {"band_gap_eV": 2.14, "gap_type": "indirect, but nearly direct", "valence_top_at": "near k = (0.51, 0, −0.4)", "conduction_bottom_at": "near k = (0.54, 0.02, −0.48)", "least_direct_gap_eV": 2.15, "least_direct_gap_at": "near k = (0.52, 0.02, −0.47)", "band_gap_with_spin_orbit_eV": 2.1, "least_direct_gap_with_spin_orbit_eV": 2.11}, "structure": {"cell": {"a": 9.66, "b": 13.333, "c": 7.178, "beta": 89.56}, "sites": [["Cs", "8f", 0.2282, 0.3929, 0.1353], ["Au", "8f", 0.0664, 0.2021, 0.4566], ["Se", "4e", 0, 0.0675, 0.25], ["Se", "8f", 0.1107, 0.3413, 0.6654]], "relaxed_in": "r²SCAN+rVV10", "starting_structure": "a measured one from the Crystallography Open Database"}, "ground_state": {"method": "r²SCAN+rVV10", "program": "dft", "energy_above_hull_meV_per_atom": 10, "band_gap_eV": 1.6, "band_gap_with_spin_orbit_eV": 1.57, "magnetic_order": "none"}, "notes_on_the_results": {"notes": ["At their nearest, the two edges' k-points lie 0.07 Å⁻¹ apart."]}, "run_times": {"this_property": ["HSE06 single point with band energies, 2 runs (14 atoms): 33 s (8 k-points, bands at 3 k-points) and 49 s (24 k-points, bands at 6 k-points) on 16 vCPUs (AMD EPYC).", "HSE06+SOC single point with band energies (14 atoms, 8 k-points, bands at 3 k-points): 2.2 min on 32 vCPUs (AMD EPYC).", "Together these used 94 vCPU-minutes."]}}